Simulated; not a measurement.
{"formula": "MnTaNbO6", "space_group": "P4_2nm", "property": "effective masses", "method": {"name": "r²SCAN+U without spin–orbit coupling or phonons, as the bare bands' conductivity masses, averaged over each edge's carriers at 300 K", "program": "The DFT code and BoltzTraP2 26.3.1"}, "notes": ["A carrier's mass is the harmonic mean over directions.", "The distance to the next band is the least at one k-point, among the states within 0.1 eV of the edge.", "The masses are averaged over magnetic domains.", "Spin–orbit coupling on its heavy atoms can change the masses markedly.", "The moments are held in their order, which a real crystal may have lost at 300 K. Another order, even of nearly the same energy, can halve or double a heavy mass.", "These masses can depend strongly on the U, and with the same U two codes differed by a quarter in one of our tests. Real carriers in such a crystal may hop as small polarons, which are left out.", "The remaining notes are on the crystal's structure and ground state.", "In our tests on oxides of divalent Mn or Ni, the gap in r²SCAN with a U was mostly too narrow, by up to 1.8 eV.", "r²SCAN+U can choose the wrong magnetic order, or give one to a crystal that really has none."], "caution": "Some of these results are doubtful; see the notes after them.", "values": {"electron_mass_mₑ": 1.9, "electron_masses_by_direction_mₑ": {"in the ab plane": 2.8, "along c": 1.1}, "electron_density_of_states_mass_mₑ": 2.2, "effective_density_of_conduction_states_at_300_K_per_cm3": 8.4e+19, "distance_to_the_next_conduction_band_of_its_spin_eV": 0.05, "hole_mass_mₑ": 4.1, "hole_masses_by_direction_mₑ": {"in the ab plane": 3.9, "along c": 4.6}, "hole_density_of_states_mass_mₑ": 3.2, "effective_density_of_valence_states_at_300_K_per_cm3": 1.4e+20, "distance_to_the_next_valence_band_of_its_spin_eV": 0.08}, "structure": {"cell": {"a": 4.778, "c": 9.315}, "sites": [["Mn", "2a", 0, 0, 0], ["Ta", "2a", 0, 0, 0.3328], ["Nb", "2a", 0, 0, 0.6676], ["O", "4c", 0.1854, 0.1854, 0.4995], ["O", "4c", 0.2066, 0.2066, 0.1813], ["O", "4c", 0.207, 0.207, 0.8187]], "relaxed_in": "r²SCAN+U (U = 1.7 eV on Mn)", "starting_structure": "a calculated one from the Alexandria database"}, "ground_state": {"method": "r²SCAN+U", "program": "dft", "energy_above_hull_meV_per_atom": 25, "magnetic_order": "antiferromagnetic"}, "notes_on_the_results": {"notes": ["The magnetic cell is twice as large as the crystal's primitive cell. That folds the bands, so the next band can be the same one, brought from another wavevector.", "The remaining notes are on the crystal's structure and ground state.", "Another structure of this formula, one from the Materials Project in space group P2_12_12, lies 25 meV per atom below the crystal."], "on_the_method": {"known_error": "We have no test on magnets or on bands as narrow as its holes', whose masses depend strongly on the functional and the U, and whose real carriers often hop as small polarons."}}, "run_times": {"this_property": ["r²SCAN+U single point with band energies, 5 runs (36 atoms, 96 k-points, spin-polarised): from 71 s (bands at 38 k-points) to 6.0 min (bands at 320 k-points) on 16 vCPUs (AMD EPYC), summing to 22 min.", "BoltzTraP2, band interpolation and Boltzmann transport (36 atoms, 20 bands, 516 irreducible k-points): 7 s on 4 vCPUs (AMD EPYC).", "Together these used 5.8 vCPU-hours."]}}